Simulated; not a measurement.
{"formula": "PbRe2O6", "space_group": "R-3m", "property": "Bader charges", "method": {"name": "r²SCAN, with Bader's analysis of the density", "program": "our DFT code", "known_error": "In our tests on over 100 crystals, our DFT code's and VASP's mean charges of an element differed by 0.01 e in the median, and by about 0.3 e at most, in perchlorates, where our DFT code's match a calculation with all the electrons."}, "notes": ["Sites are numbered by element in the order of the structure's list, and are given only where an element's atoms differ by 0.05 e or more.", "A Bader charge is not an oxidation state: in a salt it's usually smaller, and in an alloy it also counts how the atoms share the space.", "Our own script averages the atoms' charges, and gives any maximum of the density on a bond between two like atoms of a non-metal or metalloid to those atoms.", "Electrons between the atoms, as in an electride, count as an atom's unless the density has a maximum there.", "The values leave out spin–orbit coupling.", "The remaining notes are on the crystal's structure and ground state.", "Without a U, r²SCAN can turn an insulating oxide or halide with moments into a metal.", "The magnetic orders were compared without spin–orbit coupling, which is strong on Re, and can change which is lowest.", "r²SCAN can give a metal moments that are too large, or that the real one lacks, and can choose the wrong order."], "caution": "The crystal's structure or ground state is in some doubt; see the notes after the results.", "values": {"mean_charges_e": {"Pb": 1.46, "Re": 2.6, "O": -1.11}, "charges_of_unlike_sites_e": {"Pb1": 1.52, "Pb2": 1.43, "O1": -1.08, "O2": -1.19, "O3": -1.06}, "mean_basin_volumes_Å3": {"Pb": 23.1, "Re": 10.2, "O": 12.3}}, "structure": {"cell": {"a": 10.458, "c": 11.148}, "sites": [["Pb", "3a", 0, 0, 0], ["Pb", "6c", 0, 0, 0.3245], ["Re", "18g", 0.3488, 0, 0.5], ["O", "18f", 0.2958, 0, 0], ["O", "18h", 0.0958, 0.9042, 0.8131], ["O", "18h", 0.1529, 0.8471, 0.4779]], "relaxed_in": "r²SCAN", "starting_structure": "a calculated one from the Materials Project"}, "ground_state": {"method": "r²SCAN", "program": "our DFT code", "energy_above_hull_meV_per_atom": 12, "magnetic_order": "antiferromagnetic", "kind_of_order_is_decided_in_this_method": false}, "notes_on_the_results": {"notes": ["The remaining notes are on the crystal's structure and ground state.", "The magnetic order is undecided, since the lowest states are too close to rank with confidence.", "Spin–orbit coupling takes the ground state's density of states at the Fermi level from 0.26 to 0.32 per eV per atom."]}, "run_times": {"this_property": ["Our DFT code, r²SCAN single point with Bader charges (27 atoms, 275 k-points, spin-polarised): 2.6 min on 16 vCPUs (AMD EPYC)."]}}